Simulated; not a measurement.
{"formula": "Ga2Te5", "space_group": "C2/m", "property": "Raman spectrum", "method": {"name": "harmonic modes at Γ, from force constants by displacements in r²SCAN+rVV10, and Born charges and Raman tensors by perturbation theory in r²SCAN, with Placzek's formula for a powder's areas at 532 nm and 300 K, off resonance", "program": "The DFT code, with our own scripts for the modes, their symmetries and their areas", "known_error": "In our tests on 40 insulators, half of 110 measured Raman lines were met within 1.4%, and nine in ten within 7%; the line of largest area was the one that is measured strongest in 8 of 10 crystals (whose spectra we took from memory), and no efficiency was set against a measured one."}, "notes": ["Strongest means of largest area. Widths aren't calculated, and a narrow line may stand taller.", "Only a few kinds of bond are examined in naming a mode's motion, so it may also stretch others.", "The values leave out spin–orbit coupling.", "The remaining notes are on the crystal's structure and ground state.", "Without spin–orbit coupling, a narrow gap in r²SCAN+rVV10 of a compound of Sb, Te, Hg or Tl can be too wide as well as too narrow."], "caution": "Some of these results are doubtful; see the notes after them.", "structure": {"cell": {"a": 13.363, "b": 4.172, "c": 9.955, "beta": 126.14}, "sites": [["Ga", "4i", 0.3773, 0, 0.5954], ["Te", "2a", 0, 0, 0], ["Te", "4i", 0.1819, 0, 0.6084], ["Te", "4i", 0.4085, 0, 0.1226]], "relaxed_in": "r²SCAN+rVV10", "starting_structure": "a calculated one from the Alexandria database"}, "values": {"lines_allowed_by_symmetry": 9, "strongest_line_cm-1": 137, "strongest_line_percent_of_area": 36, "strongest_line_efficiency_1e-9_per_cm_per_sr": 29000, "total_efficiency_1e-9_per_cm_per_sr": 80000, "lines": [{"frequency_cm-1": 51, "symmetry": "Ag", "area_percent_of_strongest": 45, "kinetic_energy_and_motion": "Te 76%, Ga 24%"}, {"frequency_cm-1": 66, "symmetry": "Bg", "area_percent_of_strongest": 14, "kinetic_energy_and_motion": "Te 63%, Ga 37%"}, {"frequency_cm-1": 85, "symmetry": "Ag", "area_percent_of_strongest": 5, "kinetic_energy_and_motion": "Te 72%, Ga 28%"}, {"frequency_cm-1": 103, "symmetry": "Bg", "area_percent_of_strongest": 29, "kinetic_energy_and_motion": "Te 100%"}, {"frequency_cm-1": 116, "symmetry": "Ag", "area_percent_of_strongest": 41, "kinetic_energy_and_motion": "Te 99%"}, {"frequency_cm-1": 137, "symmetry": "Ag", "area_percent_of_strongest": 100, "kinetic_energy_and_motion": "Te 97%"}, {"frequency_cm-1": 161, "symmetry": "Ag", "area_percent_of_strongest": 22, "kinetic_energy_and_motion": "Ga 67%, Te 33%; stretches Ga–Te"}, {"frequency_cm-1": 166, "symmetry": "Bg", "area_percent_of_strongest": 12, "kinetic_energy_and_motion": "Ga 63%, Te 37%; stretches Ga–Te"}, {"frequency_cm-1": 250, "symmetry": "Ag", "area_percent_of_strongest": 14, "kinetic_energy_and_motion": "Ga 77%, Te 23%; stretches Ga–Te"}], "optical_modes_by_where_symmetry_allows_them": {"Raman": "6Ag + 3Bg", "infrared": "3Au + 6Bu"}, "mean_electronic_permittivity": 12.25}, "ground_state": {"method": "r²SCAN+rVV10", "program": "dft", "energy_above_hull_meV_per_atom": 7, "magnetic_order": "none"}, "notes_on_the_results": {"notes": ["In the vibration at 137 cm⁻¹, with the largest move of an atom taken as 0.1 Å, the first-order changes of length include +0.05 to +0.06 Å for Ga–Te (2.57 to 2.69 Å long, and changing most at 2.68).", "For the three strongest lines, the sites with at least 15% of the kinetic energy are: Te2 (70%) and Te3 (27%) in the Ag line at 137 cm⁻¹; Te2 (57%), Ga (24%) and Te3 (19%) in the Ag line at 51 cm⁻¹; Te3 (97%) in the Ag line at 116 cm⁻¹. An element's sites are numbered in the structure's order.", "With a least direct gap of only 0.88 eV in r²SCAN+rVV10, the Raman strengths are rough, and in our test a gap of 1.2 eV gave ZnO the wrong strongest line. They grow fast as a gap narrows, so any error in the gap shows in them, and a laser of 2.33 eV that is near the real gap, or above it, gives other strengths, by resonance.", "A separate calculation of its harmonic spectrum, by frozen waves, found no imaginary mode at its own wavevectors.", "The remaining notes are on the crystal's structure and ground state.", "The crystal lies 7 meV per atom above another structure of this formula, one from the Materials Project in space group I4/m."]}, "run_times": {"this_property": ["r²SCAN+rVV10 finite-difference Γ-point phonons with their ground state (7 atoms, 108 k-points): 47 s on 16 vCPUs (AMD EPYC).", "r²SCAN DFPT permittivity and Born charges with their ground state (7 atoms, 108 k-points, 375-point k-mesh for the density and further k-points of its own for the field's response): 70 s on 16 vCPUs (AMD EPYC).", "r²SCAN DFPT Raman tensors and χ⁽²⁾ with their ground state (7 atoms, 108 k-points, 1,176-point k-mesh for the density and further k-points of its own for the field's response): 6.3 min on 16 vCPUs (AMD EPYC).", "Together these used 2.2 vCPU-hours."]}}